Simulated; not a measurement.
{"formula": "Cs3PuSb2Te6", "space_group": "C2/m", "property": "electric field gradients and quadrupole couplings", "method": {"name": "r²SCAN+rVV10", "program": "dft", "known_error": "In our tests on 74 crystals, none a known magnet or with a U, 83 quadrupole couplings lay typically 10% from the measured ones, but small ones can be far off, and in four salts with nearly degenerate d orbitals Fe's Mössbauer splittings were mostly 1.6 to 3 times too large."}, "notes": ["The gradients are for atoms at rest. Vzz is the tensor's principal value of largest size. A coupling is the size of eQVzz/h, for the isotope's tabulated quadrupole moment Q (Stone, IAEA, INDC(NDS)-0833, 2021). A site's number counts its element's sites in the structure's order.", "Spin–orbit coupling is left out, which can move the gradients at and beside Pu, Sb and Te. In our tests it moved some heavy elements' by next to nothing, and Bi's in Bi₂Se₃ by over half.", "The remaining notes are on the crystal's structure and ground state.", "A partly filled 5f shell has several states in r²SCAN, and a calculation can end in one that is up to 0.1 eV per atom above the lowest, with another gap and another ranking of the magnetic orders.", "With moments on an open 5f shell, the gap in r²SCAN+rVV10 was typically one to two thirds of HSE06's in our tests, both without spin–orbit coupling, which may narrow them.", "r²SCAN+rVV10 can choose the wrong magnetic order, or give one to a crystal that really has none."], "caution": "The crystal's structure or ground state is in some doubt; see the notes after the results.", "structure": {"cell": {"a": 7.889, "b": 13.661, "c": 9.211, "beta": 106.51}, "sites": [["Cs", "2a", 0, 0, 0], ["Cs", "4g", 0, 0.3357, 0], ["Pu", "2d", 0, 0.5, 0.5], ["Sb", "4h", 0, 0.1667, 0.5], ["Te", "4i", 0.2235, 0, 0.689], ["Te", "8j", 0.2335, 0.3302, 0.6912]], "relaxed_in": "r²SCAN+rVV10", "starting_structure": "a calculated one from the Alexandria database"}, "values": {"sites": {"Cs1": {"Vzz_1e21_V_per_m2": -10.3, "asymmetry": 0.04, "isotope": "133Cs", "quadrupole_coupling_size_MHz": 0.858, "highest_NQR_line_MHz": 0.184}, "Cs2": {"Vzz_1e21_V_per_m2": -10.2, "asymmetry": 0.01, "isotope": "133Cs", "quadrupole_coupling_size_MHz": 0.85, "highest_NQR_line_MHz": 0.182}, "Pu": {"Vzz_1e21_V_per_m2": null}, "Sb": {"Vzz_1e21_V_per_m2": -2.01, "asymmetry": 0.17, "Vzz_axis": "at 53° to its shortest bond (to Te)", "isotope": "121Sb", "quadrupole_coupling_size_MHz": 26.3, "highest_NQR_line_MHz": 7.85}, "Te1": {"Vzz_1e21_V_per_m2": -24.0, "asymmetry": 0.25}, "Te2": {"Vzz_1e21_V_per_m2": -27.3, "asymmetry": 0.21}}}, "ground_state": {"method": "r²SCAN+rVV10", "program": "dft", "energy_above_hull_meV_per_atom": 19, "magnetic_order": "antiferromagnetic"}, "notes_on_the_results": {"notes": ["In 10²¹ V/m², Vzz comes out as +7.06 (asymmetry 0.69) at Pu. That isn't given as a value, since the f shell may be partly filled, and this calculation can't be relied on for which of its orbitals are filled.", "By Löwdin's projections, Sb's p orbital along the axis of Vzz holds 0.87 electrons, and the two across it 0.85 each on average. These counts move charge from anions to cations, so they compare only between sites with like neighbours, and to about 0.03 electron. In our tests an imbalance of under 0.2 electron followed the gradient poorly.", "The gradients are those of the magnetic state, whose order, uneven filling of the orbitals or slight distortion can give a site a gradient or an asymmetry that the structure's symmetry forbids. Where it makes a site's atoms differ, the largest is given. Vzz runs from −27.3 to −23.4 at Te2. An NQR line leaves out the hyperfine field of that order, which would split it.", "The remaining notes are on the crystal's structure and ground state.", "The ground state's moments on plutonium are the spins alone, without the orbital moments that spin–orbit coupling brings. The real moments on plutonium, and their order, may be quite different, or they may vanish."]}, "run_times": {"this_property": ["r²SCAN+rVV10 single point with electric field gradients (24 atoms, 72 k-points, spin-polarised): 5.5 min on 32 vCPUs (AMD EPYC).", "r²SCAN+rVV10 single point (24 atoms, 72 k-points, spin-polarised): 6.0 min on 16 vCPUs (AMD EPYC).", "Together these used 4.5 vCPU-hours."]}}